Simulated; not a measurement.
{"formula": "CsRbMgSn", "space_group": "Amm2", "property": "effective masses", "method": {"name": "r²SCAN without spin–orbit coupling or phonons, as the bare bands' conductivity masses, averaged over each edge's carriers at 300 K", "program": "The DFT code and BoltzTraP2 26.3.1", "known_error": "In our tests against HSE06 with spin–orbit coupling, r²SCAN's mean masses were 8% off for the electrons of 12 semiconductors and 13% off for the holes of nine, which were mostly too light."}, "notes": ["A carrier's mass is the harmonic mean over directions.", "The distance to the next band is the least at one k-point, among the states within 0.1 eV of the edge.", "A density-of-states mass gives the effective density of states at 300 K, and can lie under the conductivity mass where a band isn't parabolic.", "Coordinates of k are in the reciprocal axes of the conventional cell."], "caution": "The crystal's structure or ground state is in some doubt; see the notes after the results.", "structure": {"cell": {"a": 6.806, "b": 11.872, "c": 9.083}, "sites": [["Cs", "4d", 0, 0.168, 0], ["Rb", "4e", 0.5, 0.1688, 0.2728], ["Mg", "4c", 0.2495, 0, 0.631], ["Sn", "2a", 0, 0, 0.3883], ["Sn", "2b", 0.5, 0, 0.8739]], "relaxed_in": "r²SCAN", "starting_structure": "a calculated one from the Open Quantum Materials Database"}, "values": {"electron_mass_mₑ": 0.29, "electron_masses_by_direction_mₑ": {"along a": 0.21, "along b": 0.32, "along c": 0.4}, "electron_density_of_states_mass_mₑ": 0.26, "effective_density_of_conduction_states_at_300_K_per_cm3": 3.3e+18, "conduction_bottom_at": "Γ", "distance_to_the_next_conduction_band_eV": 0.22, "hole_mass_mₑ": 2.2, "hole_masses_by_direction_mₑ": {"along b": 1.2, "along a": 3.0, "along c": 5.0}, "hole_density_of_states_mass_mₑ": 3.3, "effective_density_of_valence_states_at_300_K_per_cm3": 1.5e+20, "valence_top_at": "zone-boundary point k = (0, 1, 0)", "distance_to_the_next_valence_band_eV": 0.15}, "ground_state": {"method": "r²SCAN", "program": "dft", "energy_above_hull_meV_per_atom": 6, "magnetic_order": "none"}, "notes_on_the_results": {"notes": ["The remaining notes are on the crystal's structure and ground state.", "In r²SCAN, a gap as narrow as this crystal's is often half the real one, or less."]}, "run_times": {"this_property": ["r²SCAN single point with band energies, 2 runs (8 atoms, 72 k-points): 32 s (bands at 32 k-points) and 40 s (bands at 44 k-points) on 4 vCPUs (Intel Xeon).", "r²SCAN single point with band energies, 4 runs (8 atoms, 72 k-points): from 19 s (bands at 201 k-points) to 36 s (bands at 260 k-points) on 16 vCPUs (Intel Xeon), summing to 1.8 min.", "BoltzTraP2, band interpolation and Boltzmann transport (8 atoms, 6 bands, 501 irreducible k-points): 12 s on 4 vCPUs (AMD EPYC).", "Together these used 34 vCPU-minutes."]}}